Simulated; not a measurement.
{"formula": "Sr2PdGa3Sn4", "space_group": "P-4m2", "property": "Bader charges", "method": {"name": "r²SCAN, with Bader's analysis of the density", "program": "our DFT code", "known_error": "In our tests on over 100 crystals, our DFT code's and VASP's mean charges of an element differed by 0.01 e in the median, and by about 0.3 e at most, in perchlorates, where our DFT code's match a calculation with all the electrons."}, "notes": ["Sites are numbered by element in the order of the structure's list, and are given only where an element's atoms differ by 0.05 e or more.", "A Bader charge is not an oxidation state: in a salt it's usually smaller, and in an alloy it also counts how the atoms share the space.", "Our own script averages the atoms' charges, and gives any maximum of the density on a bond between two like atoms of a non-metal or metalloid to those atoms.", "Electrons between the atoms, as in an electride, count as an atom's unless the density has a maximum there.", "The values leave out spin–orbit coupling.", "The remaining notes are on the crystal's structure and ground state.", "r²SCAN puts grey tin, the reference for Sn, about 0.1 eV per atom too far below white tin, the metal (against the real difference in Mehl et al., arXiv:2010.07168). So a metal's formation energy can be about 0.1 eV too high for each Sn atom, as our fit to measured intermetallics also finds, with a wide scatter. That changes its energy above the hull only where elemental Sn is a competing phase."], "structure": {"cell": {"a": 4.84, "c": 10.822}, "sites": [["Sr", "2g", 0, 0.5, 0.2311], ["Pd", "1a", 0, 0, 0], ["Ga", "1b", 0.5, 0.5, 0], ["Ga", "2g", 0, 0.5, 0.6326], ["Sn", "1c", 0.5, 0.5, 0.5], ["Sn", "1d", 0, 0, 0.5], ["Sn", "2g", 0, 0.5, 0.879]], "relaxed_in": "r²SCAN", "starting_structure": "a calculated one from the Alexandria database"}, "values": {"mean_charges_e": {"Sr": 1.42, "Pd": -0.88, "Ga": -0.29, "Sn": -0.28}, "charges_of_unlike_sites_e": {"Ga1": -0.23, "Ga2": -0.32}, "mean_basin_volumes_Å3": {"Sr": 21.1, "Pd": 25.3, "Ga": 22.9, "Sn": 29.4}}, "ground_state": {"method": "r²SCAN", "program": "our DFT code", "energy_above_hull_meV_per_atom": 104, "magnetic_order": "none"}, "run_times": {"this_property": ["Our DFT code, r²SCAN single point with Bader charges (10 atoms, 384 k-points): 25 s on 4 vCPUs (AMD EPYC)."]}}